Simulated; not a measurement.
{"formula": "BaRhBN", "space_group": "P4/nmm", "property": "electric field gradients and quadrupole couplings", "method": {"name": "r²SCAN", "program": "dft", "known_error": "In our tests on 74 crystals, 83 quadrupole couplings of various elements lay typically 10% from the measured ones, and within 25% four times in five, though small ones can be far off."}, "notes": ["The gradients are for atoms at rest. Vzz is the tensor's principal value of largest size. A coupling is the size of eQVzz/h, for the isotope's tabulated quadrupole moment Q (Stone, IAEA, INDC(NDS)-0833, 2021)."], "caution": "Some of these results are doubtful; see the notes after them.", "structure": {"origin_choice": 2, "cell": {"a": 3.929, "c": 8.245}, "sites": [["Ba", "2c", 0.25, 0.25, 0.3316], ["Rh", "2a", 0.75, 0.25, 0], ["B", "2c", 0.25, 0.25, 0.8558], ["N", "2c", 0.25, 0.25, 0.6889]], "relaxed_in": "r²SCAN", "starting_structure": "a calculated one from the Alexandria database"}, "values": {"sites": {"Ba": {"Vzz_1e21_V_per_m2": 9.78, "asymmetry": 0.0, "isotope": "137Ba", "quadrupole_coupling_size_MHz": 55.8, "highest_NQR_line_MHz": 27.9}, "Rh": {"Vzz_1e21_V_per_m2": -1.01, "asymmetry": 0.0}, "B": {"Vzz_1e21_V_per_m2": -2.22, "asymmetry": 0.0, "Vzz_axis": "along c (towards a neighbouring N)", "isotope": "11B", "quadrupole_coupling_size_MHz": 2.18, "highest_NQR_line_MHz": 1.09}, "N": {"Vzz_1e21_V_per_m2": -2.0, "asymmetry": 0.0, "isotope": "14N", "quadrupole_coupling_size_MHz": 0.987, "highest_NQR_line_MHz": 0.741}}}, "ground_state": {"method": "r²SCAN", "program": "dft", "energy_above_hull_meV_per_atom": 97, "magnetic_order": "none"}, "notes_on_the_results": {"notes": ["By Löwdin's projections, B's p orbital along the axis of Vzz holds 0.87 electrons, and the two across it 0.72 each on average. These counts move charge from anions to cations, so they compare only between sites with like neighbours, and to about 0.03 electron. In our tests an imbalance of under 0.2 electron followed the gradient poorly.", "At Ba, Rh and N, a coarser mesh of k-points may change the gradient by up to a quarter, or by 0.04 × 10²¹ V/m² where it is small."]}, "run_times": {"this_property": ["r²SCAN single point with electric field gradients (8 atoms, 3,150 k-points): 15 s on 16 vCPUs (Intel Xeon).", "r²SCAN single point with electric field gradients (8 atoms, 1,440 k-points): 29 s on 4 vCPUs (Intel Xeon).", "r²SCAN single point (8 atoms, 648 k-points): 20 s on 4 vCPUs (Intel Xeon).", "Together these used 7.3 vCPU-minutes."]}}